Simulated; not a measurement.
{"formula": "Sr5Cu2O8", "space_group": "I4/mmm", "property": "electronic permittivity and Born charges", "method": {"name": "HSE06 perturbation theory, with the ions held, on the structure from r²SCAN", "program": "dft", "known_error": "In our tests of HSE06 on 19 crystals without moments, the electronic permittivity was typically 2% from the measured one, and at worst 35% too low."}, "notes": ["The indices and the reflectance, at normal incidence, hold well below the gap and above the vibrations, and the polarisability is by Clausius and Mossotti's relation. A single permittivity is a mean over directions, and the single index and the reflectance follow from the mean electronic permittivity. The principal indices are listed lowest first, and the birefringence is their spread.", "Tensors have x along a and y in the plane of a and b, and a Born tensor is that of the atom at its site's listed position, with a row for each direction of the field. An element's sites are numbered in the structure's order.", "The structure's stability wasn't tested in HSE06.", "The remaining notes are on the crystal's structure and ground state.", "In our tests on oxides and fluorides of Cu or Ag that is beyond divalent, the gap in r²SCAN was typically 45 to 65% narrower than HSE06's, which may itself be too wide."], "caution": "Some of these results are doubtful; see the notes after them.", "structure": {"cell": {"a": 8.067, "c": 6.519}, "sites": [["Sr", "2a", 0, 0, 0], ["Sr", "8h", 0.2761, 0.2761, 0], ["Cu", "4d", 0, 0.5, 0.25], ["O", "16n", 0, 0.2689, 0.2344]], "relaxed_in": "r²SCAN", "starting_structure": "a calculated one, made by putting other elements into a structure from the Materials Project or the Crystallography Open Database and relaxing it with the learned potential PET-OMat"}, "values": {"electronic_permittivity": 4.13, "refractive_index": 2.03, "principal_refractive_indices": [1.839, 2.124, 2.124], "birefringence": 0.285, "reflectance_below_the_gap": 0.116, "electronic_polarisability_Å3_per_formula_unit": 25.9, "electronic_permittivity_tensor": [[4.51, 0, 0], [0, 4.51, 0], [0, 0, 3.38]], "born_charges_e": [{"site": "Sr1", "mean": 3.18, "tensor": [[3.54, 0, 0], [0, 3.54, 0], [0, 0, 2.46]]}, {"site": "Sr2", "mean": 2.48, "tensor": [[2.34, -1.01, 0], [-1.01, 2.34, 0], [0, 0, 2.75]]}, {"site": "Cu", "mean": 1.35, "tensor": [[1.8, 0, 0], [0, 1.8, 0], [0, 0, 0.44]]}, {"site": "O", "mean": -1.97, "tensor": [[-1.54, 0, 0], [0, -2.59, -0.17], [0, -0.11, -1.79]]}]}, "ground_state": {"method": "r²SCAN", "program": "dft", "energy_above_hull_meV_per_atom": 36, "magnetic_order": "none"}, "notes_on_the_results": {"notes": ["Where the gap without exact exchange is narrow or closed, as it is here, HSE06's electronic permittivity can be far off."]}, "run_times": {"this_property": ["HSE06 single point (15 atoms, 45 k-points): 16 s on 16 vCPUs (AMD EPYC).", "HSE06 DFPT permittivity and Born charges with their ground state (15 atoms, 45 k-points): 7.4 min on 32 vCPUs (AMD EPYC).", "Together these used 4.0 vCPU-hours."]}}